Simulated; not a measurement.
{"formula": "In3AlP4", "space_group": "P-43m", "property": "point defect", "of": {"defect": "Si on Al's site"}, "method": {"name": "HSE06 supercell at one k-point, with the atoms held where r²SCAN left them after a search in PBEsol, and corrected for its size", "program": "VASP 6.6.1, with our DFT code for the band gap and the permittivities, and pydefect 0.10.1 for the correction", "known_error": "Twenty donors' levels were 0.13 eV from measured ones on average, but the eight deeper than 0.1 eV were 0.3 off and the worst 1.2."}, "notes": ["Only the nearest neighbours are listed, so longer bonds may be left out.", "A shallow level's depth isn't the hybrid's own, since the model takes its mass and permittivity from the study in r²SCAN.", "The remaining notes are on the crystal's structure and ground state.", "The gap in r²SCAN is typically 20 to 30% too narrow, by our tests."], "values": {"host_band_gap_eV": 2.0, "stable_charges": [1, 0], "transition_levels": [{"charges": "+1/0", "above_valence_band_eV": 1.99, "below_conduction_band_eV": 0.02, "kind": "shallow donor"}]}, "structure": {"cell": {"a": 5.793}, "sites": [["In", "3c", 0, 0.5, 0.5], ["Al", "1a", 0, 0, 0], ["P", "4e", 0.2386, 0.2386, 0.2386]], "relaxed_in": "r²SCAN", "starting_structure": "a calculated one from the Alexandria database"}, "ground_state": {"method": "r²SCAN", "program": "our DFT code", "energy_above_hull_meV_per_atom": 9, "magnetic_order": "none"}, "notes_on_the_results": {"notes": ["Charges from +1 to −3 were calculated, in a supercell of 48 atoms whose images lie 10.0 Å apart. There, at one mean-value k-point, away from Γ, VASP relaxed 18 defect structures with PBEsol, and then, with r²SCAN, the best at each charge that the defect held. A relaxation stops, often at its first step in the second functional, once it is predicted to gain under 4 meV more in the first or 8 meV in the second, and that gain is counted. One that runs out of steps may have up to 50 meV left. The size correction (after Kumagai and Oba) uses a static permittivity of 11.7.", "VASP then ran HSE06 on two of the defect's structures and on the perfect cell, with the atoms held. Those are the states that were stable in r²SCAN or might become so, and the hybrid hasn't tested any other charge. The valence-band top is the perfect cell's highest level, moved by r²SCAN's step from its k-point to the true top, and the gap of 2.0 eV is HSE06's by our DFT code.", "As the Fermi level rises through the gap, the defect's charge goes from +1 to 0. (+1/0) is shallow: no deeper state of its electron was found, and a hydrogen-like model with a calculated band mass of 0.16 free-electron masses binds it by roughly 0.016 eV. No negative state was found to be stable in the gap.", "Counting from the valence-band top, the study from r²SCAN's energies, in the same gap, has (+1/0) shallow, about 0.016 eV from the conduction-band bottom by a hydrogen-like model.", "At a charge of +1, it has 4 P at 2.30 Å, where Al had 4 P at 2.39 Å."]}, "run_times": {"this_property": ["Our DFT code, r²SCAN single point (8 atoms, 54 k-points): 5 s on 4 vCPUs (AMD EPYC).", "Our DFT code, HSE06 single point with band energies (8 atoms, 54 k-points, bands at 1 k-point): 16 s on 16 vCPUs (AMD EPYC).", "Our DFT code, r²SCAN single point with band energies (8 atoms, 5×5×5 k-mesh, bands at 4 k-points): 6 s on 4 vCPUs (AMD EPYC).", "Our DFT code, r²SCAN DFPT Γ-point phonons, permittivity and Born charges with their ground state (8 atoms, 5×5×5 k-mesh, further k-points of its own for the field's response): 20 s on 16 vCPUs (AMD EPYC).", "pydefect, finite-size charge corrections, 20 runs: 2 to 3 s each on 4 vCPUs, summing to 47 s.", "Its runs, timed or not, include those on the perfect crystal, and the semilocal search for the defect's structures."]}}